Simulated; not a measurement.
{"formula": "Ba2PCl", "space_group": "R-3m", "property": "Seebeck coefficient against doping and temperature", "of": {"carriers": "holes"}, "method": {"name": "Boltzmann equation at a constant relaxation time, on HSE06's bands with spin–orbit coupling, as our own script fitted them to its levels and r²SCAN's", "program": "The DFT code and BoltzTraP2 26.3.1", "known_error": "In our only tests with gaps over 1 eV in r²SCAN, on three oxides and TiCoSb, whose gaps reach 2.2 eV, it fell short of all 14 measured coefficients, typically by a third."}, "notes": ["BoltzTraP2 interpolated the bands from 186 k-points that symmetry leaves distinct, and misses further points near the edges by about 1 meV.", "Each mass is that of one parabolic band with as many holes and the same conductivity or Seebeck coefficient.", "The values without an axis are for grains of all orientations side by side.", "While one sign of carrier conducts, the coefficient depends on how the relaxation time changes with energy, and not on its length. The second set of values has scattering in proportion to the density of states, which in doped crystals missed measurements by more, nearly always falling short, and sometimes had the wrong sign.", "Doping only moves the Fermi level in the static crystal's bands, which is crude at 10²¹ per cm³. Phonon drag and polarons are left out, and whether the crystal can be so doped or so heated isn't calculated.", "The remaining notes are on the crystal's structure and ground state.", "The gap in r²SCAN+rVV10 is typically 20 to 30% too narrow, by our tests."], "caution": "Some of these results are doubtful; see the notes after them.", "structure": {"cell": {"a": 4.644, "c": 22.351}, "sites": [["Ba", "6c", 0, 0, 0.2579], ["P", "3a", 0, 0, 0], ["Cl", "3b", 0, 0, 0.5]], "relaxed_in": "r²SCAN+rVV10", "starting_structure": "a measured one from the Crystallography Open Database"}, "values": {"net_doping_per_cm3": [1e+18, 1e+19, 1e+20, 1e+21], "seebeck_coefficient_microvolt_per_K": {"300 K": [742, 543, 346, 157], "600 K": [818, 620, 422, 226], "900 K": [862, 665, 467, 271]}, "seebeck_coefficient_with_scattering_by_density_of_states_microvolt_per_K": {"300 K": [673, 475, 279, 96], "600 K": [784, 586, 389, 200], "900 K": [829, 658, 460, 268]}, "seebeck_coefficient_by_axis_microvolt_per_K": {"a": {"300 K": [742, 543, 346, 157], "600 K": [819, 621, 423, 227], "900 K": [865, 668, 470, 273]}, "c": {"300 K": [743, 545, 348, 161], "600 K": [810, 611, 413, 215], "900 K": [837, 643, 445, 246]}}, "conductivity_over_relaxation_time_1e18_per_ohm_m_s": {"300 K": [0.0089, 0.089, 0.87, 7.3], "600 K": [0.0046, 0.046, 0.46, 4.2], "900 K": [0.0034, 0.034, 0.33, 3.2]}, "conductivity_over_relaxation_time_by_axis_1e18_per_ohm_m_s": {"a": {"300 K": [0.012, 0.12, 1.2, 9.7], "600 K": [0.0062, 0.062, 0.61, 5.6], "900 K": [0.0045, 0.045, 0.45, 4.3]}, "c": {"300 K": [0.0029, 0.029, 0.29, 2.4], "600 K": [0.0015, 0.015, 0.15, 1.4], "900 K": [0.001, 0.01, 0.1, 0.95]}}, "fermi_level_below_the_valence_band_top_eV": {"300 K": [-0.17, -0.11, -0.05, 0.02], "600 K": [-0.4, -0.28, -0.16, -0.04], "900 K": [-0.65, -0.47, -0.29, -0.11]}, "conductivity_mass_in_electron_masses": {"300 K": [3.2, 3.2, 3.2, 3.9], "600 K": [6.1, 6.1, 6.1, 6.7], "900 K": [8.4, 8.4, 8.4, 8.9]}, "seebeck_mass_in_electron_masses": {"300 K": [6.8, 6.8, 6.8, 6.5], "600 K": [6.2, 6.2, 6.2, 6.0], "900 K": [5.9, 5.9, 5.8, 5.8]}, "highest_power_factor_over_relaxation_time_1e10_W_per_m_K2_s": {"300 K": 19, "600 K": 21, "900 K": 23}, "doping_at_that_power_factor_per_cm3": {"300 K": 7e+20, "600 K": 1e+21, "900 K": 1e+21}, "seebeck_coefficient_at_that_power_factor_microvolt_per_K": {"300 K": 184, "600 K": 226, "900 K": 271}, "gap_of_these_bands_eV": 1.81}, "ground_state": {"method": "r²SCAN+rVV10", "program": "dft", "energy_above_hull_meV_per_atom": 0, "magnetic_order": "none"}, "notes_on_the_results": {"notes": ["The bands are r²SCAN's, corrected by a fit to HSE06's own levels at 56 k-points. Near the edges the fit misses a point that is left out of it by about 2 meV, on average.", "The bands have a gap of 1.81 eV, against a gap of 1.36 eV in r²SCAN with spin–orbit coupling.", "Within 0.3 eV of their top, the valence bands have maxima at the zone-boundary point k = (0, 0.5, 1) (3 valleys), at Γ (one valley, 0.06 eV lower), at Γ (one valley, 0.10 eV lower) and at the zone-boundary point k = (0, 0.5, 1) (3 valleys, 0.14 eV lower). Here k is in the reciprocal axes of the conventional cell. Valleys with a barrier of under 15 meV between them count as one.", "At 900 K and light doping, the undoped crystal's own electrons and holes shrink the second set's values, which then hang on the gap.", "The highest power factor is sought among the dopings of 10¹⁷ to 10²¹ per cm³ that give the coefficient the carriers' own sign, and leave the Fermi level within 0.5 eV of the gap. At 600 and 900 K it is still rising at one of those limits."]}, "run_times": {"this_property": ["r²SCAN single point, 2 runs (4 atoms): 4 s (64 k-points) and 6 s (256 k-points) on 4 vCPUs (AMD EPYC).", "r²SCAN single point with band energies, 2 runs (4 atoms, 64 k-points): 4 s (bands at 48 k-points) and 4 s (bands at 6 k-points) on 4 vCPUs (AMD EPYC).", "r²SCAN+SOC single point with band energies, 3 runs (4 atoms, 64 k-points): from 9 s (bands at 8 k-points) to 12 s (bands at 13 k-points) on 4 vCPUs, summing to 33 s.", "r²SCAN+SOC single point with band energies, 2 runs (4 atoms, 64 k-points): 8 s (bands at 78 k-points) and 11 s (bands at 88 k-points) on 16 vCPUs (AMD EPYC).", "Gaussian-process model of a hybrid's correction to the bands, 3 runs: 1 s each on 4 vCPUs (AMD EPYC), summing to 3 s.", "HSE06+SOC single point with band energies, 2 runs (4 atoms, 49 k-points, light settings): 44 s (bands at 28 k-points) and 46 s (bands at 20 k-points) on 16 vCPUs (AMD EPYC).", "BoltzTraP2, band interpolation and Boltzmann transport (4 atoms, 4 bands, 186 irreducible k-points): 5 s on 4 vCPUs (AMD EPYC).", "BoltzTraP2, band interpolation and search for valleys (4 atoms, 4 bands, 186 irreducible k-points): 3 s on 4 vCPUs (AMD EPYC).", "Together these used 33 vCPU-minutes."]}}